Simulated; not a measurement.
{"formula": "AgAlS2", "space_group": "I-42d", "property": "point defect", "of": {"defect": "Si on Al's site"}, "method": {"name": "HSE06 supercell at one k-point, with the atoms held where r²SCAN left them after a search in PBEsol, and corrected for its size", "program": "VASP 6.6.1, with our DFT code for the band gap and the permittivities, and pydefect 0.10.1 for the correction", "known_error": "Twenty donors' levels were 0.13 eV from measured ones on average, but the eight deeper than 0.1 eV were 0.3 off and the worst 1.2."}, "notes": ["Charges from +1 to −1 were calculated, in a supercell of 48 atoms whose images lie 10.4 Å apart. There, at one mean-value k-point, away from Γ, VASP relaxed nine defect structures with PBEsol, and then, with r²SCAN, the best at each charge that the defect held. A relaxation stops, often at its first step in the second functional, once it is predicted to gain under 4 meV more in the first or 8 meV in the second, and that gain is counted. One that runs out of steps may have up to 50 meV left. The size correction (after Kumagai and Oba) uses a static permittivity of 7.5 to 7.7 by axis.", "Only the nearest neighbours are listed, so longer bonds may be left out.", "The remaining notes are on the crystal's structure and ground state.", "r²SCAN puts Cu's and Ag's filled d levels too high, so such a compound's gap is typically 0.6 to 1.1 eV too narrow, and can close."], "caution": "Some of these results are doubtful; see the notes after them.", "values": {"host_band_gap_eV": 3.15, "stable_charges": null, "transition_levels": [{"charges": "+1/-1", "above_valence_band_eV": null, "below_conduction_band_eV": null}]}, "structure": {"cell": {"a": 5.732, "c": 10.34}, "sites": [["Ag", "4a", 0, 0, 0], ["Al", "4b", 0, 0, 0.5], ["S", "8d", 0.2953, 0.25, 0.125]], "relaxed_in": "r²SCAN", "starting_structure": "a measured one from the Crystallography Open Database"}, "ground_state": {"method": "r²SCAN", "program": "our DFT code", "energy_above_hull_meV_per_atom": 0, "magnetic_order": "none"}, "notes_on_the_results": {"notes": ["VASP then ran HSE06 on four of the defect's structures and on the perfect cell, with the atoms held. Those are the states that were stable in r²SCAN or might become so, and the hybrid hasn't tested any other charge. The valence-band top is the perfect cell's highest level, moved by r²SCAN's step from its k-point to the true top, and the gap of 3.2 eV is HSE06's by our DFT code.", "As the Fermi level rises through the gap, the defect's charge seems to go from +1 to −1. (+1/−1) isn't settled: at a charge of 0, the study in r²SCAN, with self-interaction taken out, traps its electron, and the hybrid binds it less than that study does, and by under 0.6 eV if at all, on a structure from that study. Whatever that state's energy, the charges +1 and −1 cross 2.84 eV above the valence-band top and 0.31 eV below the conduction-band bottom, so the donor level is at least that deep. The charge of −1 may not be stable at all, since the state at a charge of 0 may lie lower.", "Counting from the valence-band top, the study from r²SCAN's energies, in the same gap, has (+1/0) at 2.75 eV; (0/−1) unsettled at 2.83 eV. That study's energy at a charge of 0 isn't plain r²SCAN's, whose self-interaction tends to spread a carrier. The trapped electron's energy is taken from its orbital, as calculated in the same structure without that carrier. Not all of that study's levels are settled.", "At a charge of +1, it has 4 S at 2.15 Å, where Al had 4 S at 2.26 Å. At a charge of −1, it has 3 S at 2.27 Å and 1 Ag at 2.64 Å, where Al had 4 S at 2.26 Å, and lies 1.5 Å off the site.", "With self-interaction taken out, the study in r²SCAN traps an electron 0.41 eV from the conduction-band bottom, at a charge of 0. Methods can differ by half an eV or more on such a carrier, even on one structure.", "These further numbers aren't settled. A state at a charge of 0 isn't counted, since a carrier is bound less than in r²SCAN with its self-interaction taken out. If it is counted, then by HSE06's own states, at +1, 0 and −1, the metastable (+1/0) lies 0.03 eV below the conduction-band bottom.", "HSE06 often makes so wide a gap too narrow, by a few tenths of an eV or, in the widest, by over 2 eV, so levels may lie further from one edge or both than is given, and one just inside the true gap may be missed."]}, "run_times": {"this_property": ["Our DFT code, r²SCAN single point (8 atoms, 75 k-points): 3 s on 4 vCPUs (AMD EPYC).", "Our DFT code, HSE06 single point with band energies (8 atoms, 75 k-points, bands at 2 k-points): 19 s on 16 vCPUs (AMD EPYC).", "Our DFT code, r²SCAN single point with band energies (8 atoms, 5×5×5 k-mesh, bands at 4 k-points): 4 s on 4 vCPUs (AMD EPYC).", "Our DFT code, r²SCAN DFPT Γ-point phonons, permittivity and Born charges with their ground state (8 atoms, 5×5×5 k-mesh, 5×5×5 k-mesh for the density and further k-points of its own for the field's response): 40 s on 16 vCPUs (Intel Xeon).", "pydefect, finite-size charge corrections, 16 runs: 2 to 3 s each on 4 vCPUs (AMD EPYC), summing to 36 s.", "Its runs, timed or not, include those on the perfect crystal, and the semilocal search for the defect's structures."]}}